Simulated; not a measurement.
{"formula": "RbTlMoBr6", "space_group": "P-31c", "property": "electric field gradients and quadrupole couplings", "method": {"name": "r²SCAN+U+rVV10 (U = 2.7 eV on Mo)", "program": "dft", "known_error": "In our tests on 74 crystals, none a known magnet or with a U, 83 quadrupole couplings lay typically 10% from the measured ones, but small ones can be far off, and in four salts with nearly degenerate d orbitals Fe's Mössbauer splittings were mostly 1.6 to 3 times too large."}, "notes": ["The gradients are for atoms at rest. Vzz is the tensor's principal value of largest size. A coupling is the size of eQVzz/h, for the isotope's tabulated quadrupole moment Q (Stone, IAEA, INDC(NDS)-0833, 2021).", "Spin–orbit coupling is left out, which can move the gradients at and beside Tl. In our tests it moved some heavy elements' by next to nothing, and Bi's in Bi₂Se₃ by over half.", "We haven't compared a gradient at Tl with measurement, so the known error doesn't cover it.", "The gradients are those of the magnetic state, whose order, uneven filling of the orbitals or slight distortion can give a site a gradient or an asymmetry that the structure's symmetry forbids. Where it makes a site's atoms differ, the largest is given. An NQR line leaves out the hyperfine field of that order, which would split it.", "The remaining notes are on the crystal's structure and ground state.", "r²SCAN+U+rVV10 can choose the wrong magnetic order, or give one to a crystal that really has none."], "caution": "The crystal's structure or ground state is in some doubt; see the notes after the results.", "structure": {"cell": {"a": 7.348, "c": 13.974}, "sites": [["Rb", "2b", 0, 0, 0], ["Tl", "2c", "1/3", "2/3", 0.25], ["Mo", "2d", "2/3", "1/3", 0.25], ["Br", "12i", 0.039, 0.3863, 0.6405]], "relaxed_in": "r²SCAN+U+rVV10 (U = 2.7 eV on Mo)", "starting_structure": "a calculated one from the Alexandria database"}, "values": {"sites": {"Rb": {"Vzz_1e21_V_per_m2": -1.17, "asymmetry": 0.0, "isotope": "87Rb", "quadrupole_coupling_size_MHz": 3.79, "highest_NQR_line_MHz": 1.9}, "Tl": {"Vzz_1e21_V_per_m2": 6.54, "asymmetry": 0.0}, "Mo": {"Vzz_1e21_V_per_m2": -0.111, "asymmetry": 0.0, "isotope": "95Mo", "quadrupole_coupling_size_MHz": 0.059, "highest_NQR_line_MHz": 0.018}, "Br": {"Vzz_1e21_V_per_m2": -22.5, "asymmetry": 0.72, "Vzz_axis": "at 90° to its shortest bond (to Mo)", "isotope": "79Br", "quadrupole_coupling_size_MHz": 168, "highest_NQR_line_MHz": 90.7}}}, "ground_state": {"method": "r²SCAN+U+rVV10", "program": "dft", "energy_above_hull_meV_per_atom": 68, "magnetic_order": "ferromagnetic", "kind_of_order_is_decided_in_this_method": false}, "notes_on_the_results": {"notes": ["By Löwdin's projections, Br's p orbital along the axis of Vzz holds 1.94 electrons, and the two across it 1.73 each on average. These counts move charge from anions to cations, so they compare only between sites with like neighbours, and to about 0.03 electron. In our tests such counts followed large changes of a gradient, but not always those of about 10%.", "The remaining notes are on the crystal's structure and ground state.", "The magnetic order is undecided, since the lowest states are too close to rank with confidence.", "The gap depends on the order: in r²SCAN+U+rVV10 and on the same k-points, another state, with opposed spins and no net moment, has a gap that is 0.10 eV wider.", "The gap in r²SCAN+U+rVV10 may be too narrow, but a U on Mo or W can also open a gap in a crystal that is really a metal."]}, "run_times": {"this_property": ["r²SCAN+U+rVV10 single point with electric field gradients (18 atoms, 75 k-points, spin-polarised): 45 s on 16 vCPUs (Intel Xeon).", "r²SCAN+U+rVV10 single point (18 atoms, 75 k-points, spin-polarised): 50 s on 16 vCPUs (Intel Xeon).", "Together these used 25 vCPU-minutes."]}}